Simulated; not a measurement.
{"formula": "SrTiSi2O7", "space_group": "C2", "property": "spin–orbit splittings at the band edges", "method": {"name": "r²SCAN with spin–orbit coupling", "program": "dft", "known_error": "In our tests on 11 semiconductors with no atom heavier than tellurium, r²SCAN's split-off energies were typically 5% under the measured ones (in Carrier and Wei, arXiv:cond-mat/0403409), while its gaps are usually too narrow, and its spin splittings have had only one test against measurement (Sakano et al., arXiv:1205.3005)."}, "notes": ["The bands, and so the gap, were made self-consistent with spin–orbit coupling, with no atom moved.", "Coordinates of k are in the reciprocal axes of the conventional cell.", "The remaining notes are on the crystal's structure and ground state.", "In a wide-gap oxide of Ti, V, Nb, Ta, Mo or W, the gap in r²SCAN is typically 0 to 15% below the measured edge of absorption, by our tests."], "values": {"r²SCAN_gap_without_the_coupling_eV": 3.33, "r²SCAN_gap_with_the_coupling_eV": 3.33, "valence_top_at": "Γ", "conduction_bottom_at": "zone-boundary point k = (0, 1, 0)", "valence_spin_splitting_meV": 0, "valence_spin_splitting_coefficient_α_eV_Å": "under 0.05", "conduction_spin_splitting_meV": 0, "conduction_spin_splitting_coefficient_α_eV_Å": "under 0.05"}, "structure": {"cell": {"a": 6.864, "b": 8.371, "c": 4.607, "beta": 99.07}, "sites": [["Sr", "2a", 0, 0, 0], ["Ti", "2a", 0, 0.5924, 0], ["Si", "4c", 0.213, 0.2688, 0.4289], ["O", "2b", 0, 0.1934, 0.5], ["O", "4c", 0.1358, 0.774, 0.2694], ["O", "4c", 0.1644, 0.4338, 0.2402], ["O", "4c", 0.2075, 0.6339, 0.7809]], "relaxed_in": "r²SCAN", "starting_structure": "a calculated one from the Alexandria database"}, "ground_state": {"method": "r²SCAN", "program": "dft", "energy_above_hull_meV_per_atom": 59, "magnetic_order": "none"}, "notes_on_the_results": {"notes": ["Without the coupling, neither edge is a threefold level that lies clear of the other bands, so no split-off energy is given.", "Spins at the valence edge: the band's two branches lie within 1 meV of each other. Near Γ they have no splitting that is linear in k, or one with a coefficient under 0.05 eV Å. The fit gives about 0.008, which is too small to be resolved here.", "Spins at the conduction edge: the band's two branches lie within 1 meV of each other. Near the zone-boundary point k = (0, 1, 0) they have no splitting that is linear in k, or one with a coefficient under 0.05 eV Å. The fit gives about 0.020, which is too small to be resolved here.", "The remaining notes are on the crystal's structure and ground state.", "Another structure of this formula, one from the Materials Project in space group Cmcm, lies 46 meV per atom below the crystal."]}, "run_times": {"this_property": ["r²SCAN+SOC single point with band energies (11 atoms, 75 k-points, with a search for the band edges over many further k-points): 28 s on 16 vCPUs (Intel Xeon)."]}}